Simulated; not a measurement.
{"formula": "Ba2TeCl2", "space_group": "P-3m1", "property": "spin–orbit splittings at the band edges", "method": {"name": "r²SCAN with spin–orbit coupling", "program": "dft", "known_error": "In our tests on 11 semiconductors with no atom heavier than tellurium, r²SCAN's split-off energies were typically 5% under the measured ones (in Carrier and Wei, arXiv:cond-mat/0403409), while its gaps are usually too narrow, and its spin splittings have had only one test against measurement (Sakano et al., arXiv:1205.3005)."}, "notes": ["The bands, and so the gap, were made self-consistent with spin–orbit coupling, with no atom moved.", "The crystal has an inversion, which with time reversal keeps every level twofold, so no band's spins are split.", "The remaining notes are on the crystal's structure and ground state.", "The gap in r²SCAN+rVV10 is typically 20 to 30% too narrow, by our tests.", "With spin–orbit coupling a gap in r²SCAN+rVV10 is usually too narrow, so it needn't be nearer the real one than the gap without."], "caution": "Some of these results are doubtful; see the notes after them.", "values": {"r²SCAN_gap_without_the_coupling_eV": 3.28, "r²SCAN_gap_with_the_coupling_eV": 3.06, "valence_top_at": "A", "conduction_bottom_at": "M", "valence_spin_splitting_meV": 0, "valence_spin_splitting_coefficient_α_eV_Å": 0, "conduction_spin_splitting_meV": 0, "conduction_spin_splitting_coefficient_α_eV_Å": 0}, "structure": {"cell": {"a": 5.047, "c": 8.3}, "sites": [["Ba", "2d", "1/3", "2/3", 0.2409], ["Te", "1a", 0, 0, 0], ["Cl", "2d", "1/3", "2/3", 0.6252]], "relaxed_in": "r²SCAN+rVV10", "starting_structure": "a calculated one, made by putting other elements into a structure from the Materials Project or the Crystallography Open Database and relaxing it with the learned potential PET-OMat"}, "ground_state": {"method": "r²SCAN+rVV10", "program": "dft", "energy_above_hull_meV_per_atom": 18, "magnetic_order": "none"}, "notes_on_the_results": {"notes": ["Without the coupling, the valence edge at A has three levels within 583 meV. With it, the second pair of levels there lies 308 meV lower than the first, and the third 986 meV lower. The closest fit to one threefold level has a split-off energy of 647 meV. That doesn't count as a value, since levels so far apart may be unrelated, and fit by chance.", "Without the coupling, the conduction edge isn't a threefold level that lies clear of the other bands, so it gets no split-off energy."]}, "run_times": {"this_property": ["r²SCAN single point, 2 runs (5 atoms): 6 s (75 k-points) and 8 s (243 k-points) on 4 vCPUs (Intel Xeon).", "r²SCAN single point with band energies, 3 runs (5 atoms, 75 k-points): from 5 s (bands at 20 k-points) to 17 s (bands at 65 k-points) on 4 vCPUs (Intel Xeon), summing to 28 s.", "r²SCAN+SOC single point with band energies (5 atoms, 75 k-points, with a search for the band edges over many further k-points): 8 s on 16 vCPUs (Intel Xeon).", "Together these used 4.9 vCPU-minutes."]}}